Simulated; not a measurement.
{"formula": "Tl2MgCoF6", "space_group": "Fm-3m", "property": "magnetic ordering temperature, exchange couplings and magnons", "method": {"name": "r²SCAN+U (U = 2.3 eV on Co) fit to collinear orders' energies, with a classical Monte Carlo", "program": "The DFT code and UppASD 6.0.2", "known_error": "On oxides and fluorides with a U it was mostly too low, and came within a quarter of the measured ordering temperature for 7 of 9 in our first test but only 1 of 11 in a second, where it gave 0.1 to 2 times the measured one, and it was far too high for a ferromagnetic iodide."}, "notes": ["These values belong to the calculated collinear order, which may well not be the real one, and another order would have others.", "The couplings are from the energies of collinear orders, with the relaxed crystal held. 13 runs were made, in cells of up to 40 atoms. The k-meshes have 16 to 36 points.", "The model leaves out anisotropy, which can hold a collinear order against a small gain.", "The Curie–Weiss temperature is much rougher than an ordering temperature, and can have the wrong sign where couplings compete.", "A coupling's neighbours are the number of such pairs that an atom of its first site has, on average.", "With the same couplings, quantum spins S would have mean-field and Curie–Weiss temperatures (S + 1)/S times as large as these classical ones.", "With a U the couplings and magnons may still be too strong. Classical spins order too low, which can hide that in the temperature.", "The values leave out spin–orbit coupling.", "The remaining notes are on the crystal's structure and ground state.", "In our tests on five chlorides and bromides, the gap in r²SCAN with a U was up to 1.5 eV too narrow. We have tested no fluoride, whose gap may be several eV too narrow.", "r²SCAN+U can choose the wrong magnetic order, or give one to a crystal that really has none.", "With a U, an order of the d orbitals can distort a crystal far more than it really does."], "caution": "Some of these results are doubtful; see the notes after them.", "structure": {"cell": {"a": 8.216}, "sites": [["Tl", "8c", 0.25, 0.25, 0.25], ["Mg", "4a", 0, 0, 0], ["Co", "4b", 0.5, 0.5, 0.5], ["F", "24e", 0.2467, 0, 0]], "relaxed_in": "r²SCAN+U (U = 2.3 eV on Co)", "starting_structure": "a calculated one from the Alexandria database"}, "values": {"neel_temperature_K": null, "mean_field_temperature_K": null, "curie_weiss_temperature_K": -3.3, "model_keeps_the_order": false, "magnon_bandwidth_meV": null, "mean_spins_with_what_they_induce_μB": {"Co": 3.0}, "chief_couplings": [{"pair": "Co–Co", "distance_Å": 5.81, "neighbours": 12, "spins": "67% opposed", "J_meV": -0.07}, {"pair": "Co–Co", "distance_Å": 8.22, "neighbours": 2, "spins": "parallel", "J_meV": 0.0}]}, "ground_state": {"method": "r²SCAN+U", "program": "dft", "energy_above_hull_meV_per_atom": 1, "magnetic_order": "antiferromagnetic"}, "notes_on_the_results": {"notes": ["They are fitted to E = −Σ J e·e over pairs of unit vectors, so a positive J favours parallel spins. There are 4 couplings, out to 8.2 Å, which take in those of longer bonds. Of the couplings, 1 is too small to tell from none, and taken as none. The fit misses the energies by 0.00 meV per spin, where those energies span 0.57 meV per spin.", "All of one atom's couplings add up to: Co +0.28 meV. In such a sum each counts as positive where it favours this order. In the model, parallel spins lie 0.56 meV per spin above this order, with the structure held.", "Cooled in UppASD, the model ends in another collinear order, 0.01 meV per spin below this order. That gain is 4.4% of the cooled state's energy. In that state the Co–Co pairs at 5.81 Å that are parallel in this order have a mean cosine of −1.00, and the Co–Co pairs at 5.81 Å that are opposed in this order have a mean cosine of 0.00.", "In a classical Monte Carlo (UppASD) the cooled state orders at 0.43 K, against 1.1 K in mean field. Since that state isn't the collinear order that was calculated, neither of its temperatures is given as a value.", "The remaining notes are on the crystal's structure and ground state.", "The crystal's relaxation began in space group I4/mmm with 10 atoms in the primitive cell, and ended within 0.03 Å of the higher symmetry of space group Fm-3m."]}, "run_times": {"this_property": ["r²SCAN+U single point, 2 runs (20 atoms, 36 k-points, spin-polarised): 29 to 36 s each on 4 vCPUs (Intel Xeon).", "r²SCAN+U single point, 11 runs (40 atoms, spin-polarised): from 15 s (18 k-points) to 51 s (16 k-points) on 16 vCPUs, summing to 4.6 min.", "UppASD, classical Heisenberg Monte Carlo temperature scan with the model's ground state (2 spins and 14 couplings per cell, supercells of some thousands of spins): 38 s on 16 vCPUs (AMD EPYC).", "Together these used 88 vCPU-minutes."]}}